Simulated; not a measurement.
{"property": "binding energies and charge levels of a defect pair", "host": "θ-Al₂O₃", "formula": "Al2O3", "space_group": "C2/m", "defect": "F on a site of O next to F on a site of O", "symbol": "F_O–F_O", "method": "The defects' values and the gaps are calculated by DFT, and not measured. The main ones are the hybrid HSE06's, with PBE0's and r²SCAN's beside them where those were obtained. The program is the DFT code, a plane-wave PAW code, at 420 eV, with one mean-value k-point in each supercell. In every functional the cell is held at r²SCAN's lattice, and the host's sites and the distances between them are r²SCAN's. At each charge r²SCAN relaxed many starts in the small cell (sites, bonds made or broken, spins and random moves), and the best of those in the main cell. HSE06 then relaxed the best few at the charges that might be stable, with further starts where a carrier might settle on one atom. PBE0, whose gap is wider, relaxed HSE06's lowest states again. Charged cells have Kumagai and Oba's correction (Phys. Rev. B 89, 195205), by our own code, with the static permittivity. Band edges are the perfect crystal's in the same functional, a hybrid's from a coarse mesh plus r²SCAN's change to a fine one, and they aren't shifted to the measured gap. As a check of the size, r²SCAN's lowest structures were relaxed again in the large cell. There is no spin–orbit coupling, dispersion term or vibrational energy. Each run's spin is collinear and fixed. Open shells with no net spin were tried only on dangling bonds in a covalent crystal, or where some moments had turned over by themselves. Holes on separate anions were mostly tried only with parallel spins, so their net spin is undecided.", "known_error": "Against 60 measured levels of pairs, most of them in Si and none a deep one in an oxide, this method's HSE06 missed by 0.09 eV on average and by at most 0.42, so close levels or spins may be in the wrong order, and 14 of the 60 came out metastable or at or beyond a band's edge. Against 18 measured binding energies HSE06 missed by 0.21 eV on average and by at most 0.74, nearly always binding too strongly. Other functionals' values weren't checked against measurements. Levels in wide-gap oxides and nitrides are probably less sure, since they move with the share of exact exchange. The large cell moved about 95% of r²SCAN's levels and bindings by 0.09 eV or less, though it tends to move a layered host's further. Searching 61 defects again, with three times the random moves, found a lower state in HSE06 for 5 of them, by 0.2 to 0.5 eV, and at 7 of 183 stable charges.", "definitions": "The two parts are nearest neighbours of their kinds of site, and an interstitial lies beside its partner or on an atom beside it. A binding energy is the separate parts' energy less the pair's, so it's positive where they attract. At a fixed charge the parts share it in the cheapest way that their counted states allow, which may leave a hole (h⁺) or an electron (e⁻) to the crystal. At a given Fermi level each has its own stable charge, and electrons come and go at that level. A neutral defect is the lowest of its neutral state and its charged ones with their carriers given to the crystal, at the band's edge or self-trapped. Each charge has the lowest sites, shape and spin that were found for it, so a level may join states on unlike sites. Levels are thermodynamic. Stable charges, structures and unlabelled values are HSE06's. A level at or just beyond an edge is of a localised state, and may lie inside the real gap, above all where HSE06's is too narrow. Another functional's values are for the same charges, from its own valence band, and may lie outside its own gap. They're left out where no such state was obtained in it, or its lowest isn't counted. A state isn't counted if a carrier has over 30% of its weight spread on the far half of the atoms, so shallow, hydrogen-like levels are missing, and such a donor or acceptor shows as charged across the gap. Nor is one in which the host breaks down at an extreme charge, by joining its anions with more holes than the parts bring or by further atoms leaving their sites, though most that have a milder charge's shape do count, as do most pairs with v_O at +2. Such states weren't searched in full. A state's energy is its cell's less the perfect cell's, with its electrons exchanged at the valence band's top and no reservoir for its atoms. Its nearest atoms are in Å from its middle. An atom's moment is the spin in its share of the cell, which can be a neighbour's dangling bond's. A small v is a vacancy.", "notes_with_values_in_HSE06_unless_they_name_another_method": [], "band_gap_eV": {"HSE06": 6.57, "PBE0": 7.32, "r2SCAN": 5.55}, "binding_energies": {"at_fixed_charge": [{"reaction": "F_O(+1) + F_O(+1) → F_O–F_O(+2)", "binding_eV": {"HSE06": -0.39, "PBE0": -0.39, "r2SCAN": -0.4, "r2SCAN_in_the_large_cell": -0.38}}, {"reaction": "F_O(-1) + F_O(+1) → F_O–F_O(0)", "binding_eV": {"HSE06": 1.18, "PBE0": 1.18, "r2SCAN": 1.19, "r2SCAN_in_the_large_cell": 1.19}}, {"reaction": "F_O(-1) + F_O(0) → F_O–F_O(-1)", "binding_eV": {"HSE06": 1.35, "PBE0": 1.35, "r2SCAN": 1.36, "r2SCAN_in_the_large_cell": 1.37}}, {"reaction": "F_O(-1) + F_O(-1) → F_O–F_O(-2)", "binding_eV": {"HSE06": 0.72, "PBE0": 0.72, "r2SCAN": 0.76, "r2SCAN_in_the_large_cell": 0.77}}], "by_fermi_level_in_HSE06": [{"fermi_level": "the valence band's top", "reaction": "F_O(+1) + F_O(+1) → F_O–F_O(+2)", "binding_eV": {"HSE06": -0.39}}, {"fermi_level": "mid-gap", "reaction": "F_O(+1) + F_O(+1) → F_O–F_O(+2)", "binding_eV": {"HSE06": -0.39}}, {"fermi_level": "the conduction band's bottom", "reaction": "F_O(-1) + F_O(-1) → F_O–F_O(-2)", "binding_eV": {"HSE06": 0.72}}], "between_neutral_defects_in_HSE06": {"binding_eV": {"HSE06": 1.67}, "with_their_carriers_in_the_crystal": []}, "further_apart_in_r2SCAN": {"charge": 2, "about": "Some pairings beyond nearest neighbours, on the nearest pair's kinds of site, each relaxed once at its spin, with no search. A negative energy means that it's bound more strongly.", "pairings": [{"sites_apart_Å": 3.69, "energy_above_the_nearest_pair_eV": {"r2SCAN": -0.01}}]}}, "stable_charges_in_HSE06": [2, 0, -1, -2], "charge_transition_levels": [{"transition": "(+2/0)", "above_valence_band_eV": {"HSE06": 5.3, "PBE0": 5.69, "r2SCAN": 4.5, "r2SCAN_in_the_large_cell": 4.51}, "below_conduction_band_in_HSE06_eV": 1.27}, {"transition": "(0/-1)", "above_valence_band_eV": {"HSE06": 6.16, "PBE0": 6.56, "r2SCAN": 5.29, "r2SCAN_in_the_large_cell": 5.27}, "below_conduction_band_in_HSE06_eV": 0.41}, {"transition": "(-1/-2)", "above_valence_band_eV": {"HSE06": 6.46, "PBE0": 6.85, "r2SCAN": 5.72, "r2SCAN_in_the_large_cell": 5.74}, "below_conduction_band_in_HSE06_eV": 0.11}], "levels_of_metastable_charges_between": [{"transition": "(+2/+1)", "above_valence_band_eV": {"HSE06": 5.78, "r2SCAN": 4.88}, "below_conduction_band_in_HSE06_eV": 0.79}, {"transition": "(+1/0)", "above_valence_band_eV": {"HSE06": 4.82, "r2SCAN": 4.11}, "below_conduction_band_in_HSE06_eV": 1.75}], "parts_alone": {"F_O": {"stable_charges_in_HSE06": [1, -1], "charge_transition_levels": [{"transition": "(+1/-1)", "above_valence_band_eV": {"HSE06": 6.08, "PBE0": 6.48, "r2SCAN": 5.29, "r2SCAN_in_the_large_cell": 5.29}, "below_conduction_band_in_HSE06_eV": 0.48}], "levels_of_metastable_charges_between": [{"transition": "(+1/0)", "above_valence_band_eV": {"HSE06": 6.33, "PBE0": 6.73, "r2SCAN": 5.46, "r2SCAN_in_the_large_cell": 5.45}, "below_conduction_band_in_HSE06_eV": 0.24}, {"transition": "(0/-1)", "above_valence_band_eV": {"HSE06": 5.83, "PBE0": 6.23, "r2SCAN": 5.13, "r2SCAN_in_the_large_cell": 5.13}, "below_conduction_band_in_HSE06_eV": 0.73}]}}, "states": [{"method": "HSE06", "charge": 2, "stable_for_fermi_levels_eV": [0.0, 5.3], "net_spin_μB": 0, "structure": "One F lies on a 3-fold site of O, with 3 Al at 1.81 to 2.14 Å. One F lies on a 3-fold site of O, with 3 Al at 1.81 to 2.14 Å. Those two atoms are 2.90 Å apart.", "energy_eV": {"HSE06": -487.146}, "of_which_Kumagai_Oba_correction_eV": 0.771, "nearest_atoms": ["F 1.17 0.71 -0.47", "F -1.17 -0.71 0.47", "Al -1.66 -0.73 -1.27", "Al 1.66 0.73 1.27", "Al 1.57 -0.84 -1.86", "Al -1.57 0.84 1.86", "Al -1.55 -2.29 1.85", "Al 1.55 2.29 -1.85", "O -1.69 -0.72 3.03", "O 1.69 0.72 -3.03"], "next_state_found": {"method": "HSE06", "higher_by_eV": {"HSE06": 0.12}, "net_spin_μB": 0, "structure": "One F lies on a 3-fold site of O, with 3 Al at 1.82 to 2.17 Å. One F lies on a 3-fold site of O, with 3 Al at 1.82 to 2.16 Å. Those two atoms are 2.83 Å apart."}}, {"method": "HSE06", "charge": 1, "stable_for_fermi_levels_eV": null, "net_spin_μB": 1, "structure": "One F lies on a 3-fold site of O, with 3 Al at 1.83 to 1.98 Å. One F lies on a 3-fold site of O, with 3 Al at 1.85 to 2.12 Å. Those two atoms are 3.09 Å apart. Its largest moments, in μB, are 0.32 on Al, 0.24 on Al and 0.11 on F.", "energy_eV": {"HSE06": -481.369}, "of_which_Kumagai_Oba_correction_eV": 0.197}, {"method": "HSE06", "charge": 0, "stable_for_fermi_levels_eV": [5.3, 6.16], "net_spin_μB": 0, "structure": "One F lies between the sites, with 2 Al at 1.79 to 1.90 Å, 1 F at 2.17 Å and 1 O at 2.29 Å. One F lies 0.32 Å from a 3-fold site of O, with 3 Al at 1.81 to 2.25 Å and 1 F at 2.17 Å. A 3-fold site of O is empty, 1.69 Å from the F and 3.33 Å from the F. Those two atoms are 2.17 Å apart.", "energy_eV": {"HSE06": -476.547}, "of_which_Kumagai_Oba_correction_eV": 0, "nearest_atoms": ["F -0.26 0.49 -0.38", "F -1.16 -1.11 0.80", "Al 1.85 0.63 1.05", "Al -1.36 -0.76 -1.04", "Al -1.37 -2.42 2.03", "Al 1.77 2.07 -1.55", "Al -1.33 1.98 -0.87", "Al 1.78 -0.85 -1.59", "Al -1.33 0.76 2.04", "O -1.13 2.19 0.88", "O -2.43 0.61 -1.26", "O -0.07 -0.90 -2.29", "O -0.08 2.09 -2.21", "O -1.47 -0.83 3.24", "O -3.17 -2.32 1.62", "O 1.91 0.61 -2.90", "O -2.30 -2.25 -1.22"], "next_state_found": {"method": "HSE06", "higher_by_eV": {"HSE06": 0.1}, "net_spin_μB": 0, "structure": "One F lies between the sites, with 3 Al at 1.88 to 1.99 Å, 1 F at 2.12 Å and 2 O at 2.30 to 2.36 Å. One F lies 0.58 Å from a 3-fold site of O, with 2 Al at 1.78 to 1.81 Å and 1 F at 2.12 Å. A 3-fold site of O is empty, 1.59 Å from the F and 3.48 Å from the F. Those two atoms are 2.12 Å apart."}}, {"method": "HSE06", "charge": -1, "stable_for_fermi_levels_eV": [6.16, 6.46], "net_spin_μB": 1, "structure": "One F lies between the sites, with 2 Al at 1.81 to 1.82 Å, 1 F at 2.14 Å and 5 O at 2.28 to 2.35 Å. One F lies 0.54 Å from a 3-fold site of O, with 3 Al at 1.96 to 2.02 Å, 1 F at 2.14 Å and 3 O at 2.39 to 2.47 Å. A 3-fold site of O is empty, 3.89 Å from the F and 2.63 Å from the F. Those two atoms are 2.14 Å apart. Its largest moments, in μB, are 0.27 on Al, 0.23 on Al and 0.16 on Al.", "energy_eV": {"HSE06": -470.384}, "of_which_Kumagai_Oba_correction_eV": 0.176, "nearest_atoms": ["F -1.69 0.47 -0.72", "F 0.44 0.51 -0.65", "Al 0.50 0.17 1.30", "Al 0.22 -2.26 1.04", "Al -2.83 -0.89 -1.10", "Al -2.83 1.84 -1.10", "Al 3.10 -0.95 1.70", "Al 0.30 2.02 -1.88", "Al 0.28 -1.08 -1.89", "O -2.65 2.01 0.66", "O -2.68 -1.06 0.67", "O -1.57 -1.04 -2.48", "O -1.57 2.00 -2.47", "O -3.92 0.48 -1.47", "O 2.12 1.97 -1.51", "O 2.10 -1.00 -1.48", "O 0.40 0.48 -3.12", "O 1.24 1.84 1.39", "Al 3.00 0.48 -1.16"], "next_state_found": {"method": "HSE06", "higher_by_eV": {"HSE06": 0.48}, "net_spin_μB": 1, "structure": "One F lies 0.34 Å from a 3-fold site of O, with 3 Al at 1.79 to 2.32 Å. One F lies between the sites, with 3 Al at 1.86 to 2.18 Å and 5 O at 2.27 to 2.39 Å. A 3-fold site of O is empty, 3.14 Å from the F and 1.56 Å from the F. Those two atoms are 4.18 Å apart. Its largest moments, in μB, are 0.27 on Al, 0.19 on Al and 0.19 on Al."}}, {"method": "HSE06", "charge": -2, "stable_for_fermi_levels_eV": [6.46, 6.57], "net_spin_μB": 0, "structure": "One F lies between the sites, with 2 Al at 1.77 to 1.81 Å, 1 F at 2.15 Å and 3 O at 2.20 to 2.31 Å. One F lies between the sites, with 2 Al at 1.79 to 1.83 Å, 1 F at 2.15 Å and 4 O at 2.26 to 2.33 Å. A 3-fold site of O is empty, 4.33 Å from the F and 4.10 Å from the F. A 3-fold site of O is empty, 1.80 Å from the F and 1.65 Å from the F. The two empty sites are 2.72 Å apart. Those two atoms are 2.15 Å apart.", "energy_eV": {"HSE06": -463.925}, "of_which_Kumagai_Oba_correction_eV": 0.665, "nearest_atoms": ["F -0.54 1.40 1.03", "F -1.63 -0.01 -0.18", "Al 2.93 -0.15 -0.53", "Al 3.08 -2.73 -0.54", "Al 0.46 0.04 1.55", "Al 0.27 -1.37 -1.04", "Al -2.78 -1.35 -0.51", "Al 0.39 2.83 1.62", "Al -2.77 1.38 -0.50", "Al 0.38 1.64 -1.27", "O 0.18 3.11 -0.14", "O -1.51 -1.51 -1.86", "O 1.48 1.47 2.05", "O -2.58 -1.52 1.26", "O -2.83 1.51 1.27", "O -1.48 1.61 -1.83", "O -3.85 0.01 -0.89", "O -0.90 -0.03 2.95", "O -0.90 2.96 2.95", "O 0.46 0.09 -2.51"], "next_state_found": {"method": "HSE06", "higher_by_eV": {"HSE06": 0.06}, "net_spin_μB": 0, "structure": "One F lies between the sites, with 2 Al at 1.76 to 1.91 Å and 1 F at 2.21 Å. One F lies between the sites, with 2 Al at 1.80 to 1.86 Å, 1 F at 2.21 Å and 2 O at 2.25 to 2.32 Å. A 3-fold site of O is empty, 3.30 Å from the F and 4.13 Å from the F. A 3-fold site of O is empty, 1.70 Å from the F and 3.38 Å from the F. The two empty sites are 2.72 Å apart. Those two atoms are 2.21 Å apart. Of the host's other atoms, these have drawn together: O–Al from 3.14 to 2.15 Å."}}, {"method": "HSE06", "charge": -3, "stable_for_fermi_levels_eV": null, "net_spin_μB": 1, "structure": "One F lies between the sites, with 2 Al at 1.76 to 1.90 Å and 1 F at 2.21 Å. One F lies between the sites, with 2 Al at 1.79 to 1.83 Å, 1 F at 2.21 Å and 3 O at 2.24 to 2.33 Å. A 3-fold site of O is empty, 3.30 Å from the F and 4.16 Å from the F. A 3-fold site of O is empty, 1.71 Å from the F and 3.40 Å from the F. The two empty sites are 2.72 Å apart. Those two atoms are 2.21 Å apart. Its largest moments, in μB, are 0.18 on Al, 0.15 on Al, 0.13 on Al and 0.13 on Al.", "energy_eV": {"HSE06": -456.929}, "of_which_Kumagai_Oba_correction_eV": 1.521}, {"method": "HSE06", "charge": -4, "stable_for_fermi_levels_eV": null, "net_spin_μB": 0, "structure": "One F lies between the sites, with 2 Al at 1.79 to 1.87 Å, 1 F at 2.25 Å and 2 O at 2.31 to 2.32 Å. One F lies between the sites, with 2 Al at 1.80 to 1.84 Å, 1 F at 2.25 Å and 3 O at 2.25 to 2.34 Å. A 3-fold site of O is empty, 3.32 Å from the F and 4.15 Å from the F. A 3-fold site of O is empty, 1.70 Å from the F and 3.38 Å from the F. The two empty sites are 2.72 Å apart. Those two atoms are 2.25 Å apart. Of the host's other atoms, these have drawn together: Al–Al from 3.19 to 2.54 Å and Al–Al from 3.19 to 2.68 Å. Of the host's other atoms, these have drawn apart: O–Al from 2.00 to 2.63 Å.", "energy_eV": {"HSE06": -449.581}, "of_which_Kumagai_Oba_correction_eV": 2.756}], "search": {"charges_tried": [-4, -3, -2, -1, 0, 1, 2], "r2SCAN_relaxations_in_the_small_cell": 514, "r2SCAN_relaxations_in_the_main_cell": 54, "HSE06_relaxations": 26}, "host_crystal": {"lattice": "relaxed in r²SCAN", "primitive_cell_Å": ["0.0000 2.9092 0.0000", "-1.3529 0.0000 5.4543", "5.9033 -1.4546 -0.0127"], "atoms_Å": ["Al 0.6674 0.0000 1.6106", "Al 3.8830 1.4546 3.8310", "Al 3.7904 0.0000 0.9883", "Al 0.7599 1.4546 4.4533", "O 1.0732 0.0000 3.3170", "O 3.4771 1.4546 2.1246", "O 1.9574 0.0000 0.3608", "O 2.5929 1.4546 5.0808", "O 4.8216 0.0000 4.1177", "O -0.2713 1.4546 1.3239"], "static_permittivity_in_r2SCAN_xx_yy_zz": [8.1, 8.5, 8.4], "supercells": {"small": {"atoms": 100, "nearest_image_Å": 10.2}, "main": {"atoms": 190, "nearest_image_Å": 12.9, "matrix": [[4, -1, 0], [1, -1, -2], [3, 2, 1]], "k_point": [0.188, 0.353, 0.25]}, "large": {"atoms": 380, "nearest_image_Å": 16.2}}}, "run_times": ["search of many r²SCAN relaxations, four at a time, in the small cell, 9 runs (100 atoms): 759 to 1,946 s each on 16 vCPUs (AMD EPYC).", "r²SCAN relaxation, in the main cell, 56 runs: 33 to 312 s each on 8 vCPUs (AMD EPYC, Intel Xeon).", "HSE06 band edges, in the primitive cell (10 atoms): 11 s on 32 vCPUs (AMD EPYC).", "r²SCAN band edges, in the primitive cell, 2 runs (10 atoms): 6 to 38 s each on 32 vCPUs (AMD EPYC).", "HSE06 relaxation, in the main cell, 27 runs: 5 to 14 s each on one H100.", "r²SCAN relaxation, in the large cell, 5 runs: 4 to 9 s each on one H100.", "PBE0 relaxation, in the main cell, 5 runs: 5 to 7 s each on one H100.", "PBE0 band edges, in the primitive cell (10 atoms): 12 s on 32 vCPUs (AMD EPYC)."]}